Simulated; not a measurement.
{"formula": "KZnScTe3", "space_group": "Cmcm", "property": "Bader charges", "method": {"name": "r²SCAN+rVV10, with Bader's analysis of the density", "program": "our DFT code", "known_error": "In our tests on over 100 crystals, our DFT code's and VASP's mean charges of an element differed by 0.01 e in the median, and by about 0.3 e at most, in perchlorates, where our DFT code's match a calculation with all the electrons."}, "notes": ["Sites are numbered by element in the order of the structure's list, and are given only where an element's atoms differ by 0.05 e or more.", "A Bader charge is not an oxidation state: in a salt it's usually smaller, and in an alloy it also counts how the atoms share the space.", "Our own script averages the atoms' charges, and gives any maximum of the density on a bond between two like atoms of a non-metal or metalloid to those atoms.", "The values leave out spin–orbit coupling.", "The remaining notes are on the crystal's structure and ground state.", "The gap in r²SCAN+rVV10 is typically 20 to 30% too narrow, by our tests.", "With spin–orbit coupling a gap in r²SCAN+rVV10 is usually too narrow, so it needn't be nearer the real one than the gap without."], "values": {"mean_charges_e": {"K": 0.81, "Zn": 0.52, "Sc": 1.71, "Te": -1.01}, "charges_of_unlike_sites_e": {"Te1": -0.97, "Te2": -1.03}, "mean_basin_volumes_Å3": {"K": 22.1, "Zn": 15.7, "Sc": 11.9, "Te": 44.2}}, "structure": {"cell": {"a": 4.23, "b": 15.397, "c": 11.19}, "sites": [["K", "4c", 0, 0.2468, 0.25], ["Zn", "4c", 0, 0.5366, 0.25], ["Sc", "4a", 0, 0, 0], ["Te", "4c", 0, 0.9303, 0.25], ["Te", "8f", 0, 0.3724, 0.5527]], "relaxed_in": "r²SCAN+rVV10", "starting_structure": "a calculated one, made by putting other elements into a structure from the Materials Project or the Crystallography Open Database and relaxing it with the learned potential PET-OMat"}, "ground_state": {"method": "r²SCAN+rVV10", "program": "our DFT code", "energy_above_hull_meV_per_atom": 7, "magnetic_order": "none"}, "run_times": {"this_property": ["Our DFT code, r²SCAN+rVV10 single point with Bader charges (12 atoms, 120 k-points): 52 s on 4 vCPUs (Intel Xeon)."]}}